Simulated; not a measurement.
{"property": "capture of carriers at a defect's level", "host": "quartz-type GeO₂", "formula": "GeO2", "space_group": "P3_121", "defect": "Al on a site of Ge", "symbol": "Al_Ge", "level": "(+1/0)", "method": "Every value is calculated by DFT, and not measured, in our plane-wave PAW DFT code. Each is under its method's name: the screened hybrid HSE06; DD-r²SCAN, which is r²SCAN with a share of 1/ε∞ = 0.339 of unscreened exact exchange; the middle-range hybrid HISS; or plain r²SCAN, whose gap is too narrow. The cell has 126 sites, on r²SCAN's lattice, with one mean-value k-point and smooth cutoffs centred on 510 eV (HSE06 and HISS) and 540 eV (DD-r²SCAN and r²SCAN). Each charge's start came from a search of many sites, shapes and spins in r²SCAN and HSE06, on an earlier build. HSE06 relaxed those starts. To find two states that a downhill path joins, one charge's structure is then given the other charge and relaxed. Each method relaxed both states at those spins, and followed each along the line through the minima, with closed shells kept unpolarised. Lower electronic states were searched for at both minima's structures, and not at the other points. The points take a looser SCF tolerance than the default, which moved a test's energy by under 0.2 meV. Where the carrier leaves its orbital on the defect, the difference of the two curves is extended as a straight line. Levels have Kumagai and Oba's correction (Phys. Rev. B 89, 195205), and count from that method's own band edges. The ions beyond the cell are added, as a second vibration that a point charge displaces, to the relaxation energies, Huang–Rhys factors, light, barriers and cross-sections. Cross-sections follow Alkauskas, Yan and Van de Walle (Phys. Rev. B 90, 075202), on each method's anharmonic curves. All take HSE06's electron–phonon coupling with the bands within 26 meV of the edge, uncorrected for the cell's charge, and a point charge's Sommerfeld factor at HSE06's harmonic mean mass. That analysis is by our own code. There is no spin–orbit coupling, dispersion term, vibrational entropy or narrowing of the gap by vibrations.", "lab_check": {"result": "This kind missed most of the marks that were set before it was compared with measurements. Only its levels passed. The figures are HSE06's, mostly for Si, Ge and GaN, and no gate oxide or silicon nitride was checked.", "levels": "Passed in HSE06 and DD-r²SCAN, and missed in the other two. 55 of 57 were found, and missed by 0.13 eV on average (10% of the gap), and by up to 0.67. DD-r²SCAN's missed by 0.13, HISS's by 0.18 and r²SCAN's by 0.28. Differences within a host missed by 0.14 eV, which is 90% of their mean size, though those over 0.2 eV had the right sign in 93% of pairs. The only three in oxides (Ga₂O₃ and ZnO) were all about 0.4 eV too shallow (34 to 71% of their depth). HSE06's gaps of GaN and AlN are 8% too narrow, and the other hybrids' 5 to 16% too wide. Oxides' gaps may be further off.", "relaxation_energies": "Missed. 20 were too large by 0.17 eV on average (53% of the measured mean), as an offset and not a factor, and the other hybrids' were larger still. In GaN about 0.07 eV of that comes from how the measured ones are defined. Changes within a host were good to 28%, and those over 0.1 eV had the right sign in 96% of pairs. Ten phonon energies were 37% too low, largely as they leave out the ions beyond the cell.", "light": "Missed. All 16 energies were too low, by 0.45 eV on average (17%; DD-r²SCAN's missed by 12% and HISS's by 11%) and by up to 1.3 in ZnO, though changes over 0.2 eV within a host all had the right sign. Ten widths in GaN were within 11% on average, but their order was unreliable.", "cross_sections": "Missed badly. 30 of 44 got a value. The 16 that release under three times their relaxation energy were off by a median factor of 10, and by up to 10⁵. The other 14 were off by a median factor of about 6,000, and by up to 10¹⁰ or more, nearly all too low, as were all 7 at attractive centres.", "barriers": "Missed. The cross-sections' own had a value for only 11, which missed by 0.02 eV on average, or as much as their size. Of the 16 classical barriers on the curves, 8 were under 0.1 eV, and the rest were 0.12 to 2.3 eV. So a high barrier or a small cross-section here doesn't show that the real capture is slow."}, "known_error": "A random sample, of 69 levels of 25 defects, was repeated in HSE06 in a cell about twice as large, at one k-point. In gaps over 2 eV the levels moved by 0.3% of the gap on average, the relaxation energies by 1.5% of their mean and the barriers by 5% of theirs. In narrower gaps those were 1.3%, 7% and 27%, the last mostly in a few cases. Cross-sections typically moved under twofold, but at worst by over 10⁵ (in Ge). By the later, fuller set of those repeats, about one in nine distances between the minima, and one in seven Huang–Rhys factors, moved by 10% or more. Searching 26 crossings in all coordinates changed their barriers by about 20% of their mean, and lowered 5 by over 0.1 eV. In a small cell, VASP's HSE06 repeated 172 sums of the two relaxation energies to 0.3% of their mean in the wider gaps, and to 0.5% in the narrower. In one more it ended in another electronic state, and was 55% higher. A barrier that rests on an extended curve is rough. Searching 61 defects again, with three times the random moves, found a lower state at 7 of their 183 stable charges (4%).", "definitions": "Q is the mass-weighted distance along the straight line from the higher charge's minimum (x = 0) to the lower's (x = 1). A charge's relaxation energy is its energy at the other's structure above its own minimum. Its phonon energy is from the cell's curvature along Q about that minimum, and its Huang–Rhys factor counts the phonons in its relaxation. A barrier on the curves is the least classical energy at which the two states meet, with the carrier at its band's edge. Tunnelling or a crossing off the line can make a real activation energy far lower, and a repulsive centre's field adds to it. Marcus's is (released − λ)²/4λ, for the mean relaxation energy λ, where the two are within twofold. A capture is inverted if it releases more than the final charge's relaxation energy. Light's energies are vertical ones, between the level and that band's edge. They're given where they lie in the gap and both charges keep the carrier on the defect, and don't show that it glows. A width is at half height, for a Gaussian. It takes one vibration along the line for all those in the cell, and so is narrower than they would give wherever soft and stiff ones both take part. A cross-section is for direct capture by many phonons alone, into one final structure, and is the coefficient over √(3kT/m), with the density-of-states mass. It leaves out capture through excited or hydrogen-like states, other vibrations, Auger capture and light, so a real one can be far larger. The carrier is taken to be in its band, though many oxides trap holes by themselves. A host's atom between the sites, with an empty site beside it, has sometimes just swung aside by about 1 Å, with its bonds whole. A small v is a vacancy.", "notes_with_values_in_HSE06_unless_they_name_another_method": ["Some of these results are doubtful; see the notes after them."], "band_gap_eV": {"HSE06": 5.58, "DD-r²SCAN": 7.82, "HISS": 6.91, "r²SCAN": 4.22}, "level_above_valence_band_eV": {"HSE06": 0.46, "DD-r²SCAN": 1.72, "HISS": 1.08, "r²SCAN": -0.09}, "distance_between_the_minima_u½Å": {"HSE06": 3.76, "DD-r²SCAN": 4.23, "HISS": 4.23, "r²SCAN": 1.5}, "longest_move_of_an_atom_Å": {"HSE06": 0.27, "DD-r²SCAN": 0.33, "HISS": 0.34, "r²SCAN": 0.12}, "part_of_each_relaxation_energy_from_ions_beyond_the_cell_eV": 0.29, "states": [{"charge": 1, "net_spin_μB": 2, "structure_in_HSE06": "One Al lies on a 4-fold site of Ge, with 4 O at 1.68 to 1.85 Å.", "relaxation_is_a_rough_one_from_an_extended_curve_in": "HSE06 and r²SCAN", "relaxation_energy_eV": {"HSE06": 0.83, "DD-r²SCAN": 1.38, "HISS": 1.34, "r²SCAN": 0.39}, "phonon_energy_meV": {"HSE06": 28, "r²SCAN": 18}, "Huang_Rhys_factor": {"HSE06": 23.0, "r²SCAN": 8.6}}, {"charge": 0, "net_spin_μB": 1, "structure_in_HSE06": "One Al lies on a 4-fold site of Ge, with 4 O at 1.70 to 1.87 Å.", "relaxation_energy_eV": {"HSE06": 1.14, "DD-r²SCAN": 1.57, "HISS": 1.58, "r²SCAN": 0.45}, "phonon_energy_meV": {"HSE06": 32, "r²SCAN": 24}, "Huang_Rhys_factor": {"HSE06": 29.0, "r²SCAN": 9.8}}], "electron_capture": {"reaction": "Al_Ge(+1) + e⁻ → Al_Ge(0)", "centre": "attractive", "energy_released_eV": {"HSE06": 5.12, "DD-r²SCAN": 6.11, "HISS": 5.83, "r²SCAN": 4.31}, "barrier_rests_on_an_extended_curve_in": "r²SCAN", "barrier_on_the_curves_eV": {"HSE06": "over 2.5", "r²SCAN": "over 2.5"}, "Marcus's_barrier_eV": {"HSE06": "over 2.5", "DD-r²SCAN": "over 2.5", "HISS": "over 2.5", "r²SCAN": "over 2.5"}, "emitted_light_eV": {"HSE06": 3.99, "DD-r²SCAN": 4.54, "HISS": 4.25, "r²SCAN": 3.86}, "its_width_at_0_K_eV": {"HSE06": 0.45, "r²SCAN": 0.41}, "absorbed_light_that_frees_the_carrier_eV": {"DD-r²SCAN": 7.49}, "doubts_on_the_cross_section": "In HSE06 the capture releases over three times its relaxation energy, where one vibration gives far too little, and other routes usually take over. An attractive centre often captures much faster through its hydrogen-like states.", "direct_multiphonon_cross_section_at_300_K_cm²": {"HSE06": "under 1e-24", "r²SCAN": "under 1e-24"}, "in_HSE06": {"coupling_eV_per_u½Å": 0.0089, "coupling_taken_at": "Al_Ge(+1)", "Sommerfeld_factor_at_300_K": 18.0}}, "hole_capture": {"reaction": "Al_Ge(0) + h⁺ → Al_Ge(+1)", "centre": "neutral", "energy_released_eV": {"HSE06": 0.46, "DD-r²SCAN": 1.72, "HISS": 1.08, "r²SCAN": -0.09}, "barrier_rests_on_an_extended_curve_in": "HSE06 and r²SCAN", "barrier_on_the_curves_eV": {"HSE06": 0.07}, "Marcus's_barrier_eV": {"HSE06": 0.07, "DD-r²SCAN": 0.01, "HISS": 0.02, "r²SCAN": 0.16}, "emitted_light_eV": {"DD-r²SCAN": 0.34}, "absorbed_light_that_frees_the_carrier_eV": {"HSE06": 1.6, "DD-r²SCAN": 3.29, "HISS": 2.66, "r²SCAN": 0.36}, "doubts_on_the_cross_section": "A value over 4.2e-15 cm² passes what s-wave scattering allows at 300 K, so it only shows that the capture is very fast.", "direct_multiphonon_cross_section_at_300_K_cm²": {"HSE06": 5.4e-15, "r²SCAN": 1.1e-17}, "in_HSE06": {"coupling_eV_per_u½Å": 0.018, "coupling_taken_at": "Al_Ge(+1)", "Sommerfeld_factor_at_300_K": 1.0, "coefficient_at_300_K_cm³_per_s": 2e-08, "cross_section_cm²": {"150 K": 5.3e-15, "450 K": 5.8e-15}, "its_activation_energy_near_300_K_eV": 0.0}}, "agreement_between_methods": {"the_level_lies": {"in the gap's lower half": "HSE06, DD-r²SCAN and HISS", "outside the gap": "r²SCAN"}, "the_lower_barrier_on_the_curves_is": {"the hole's": "HSE06 and r²SCAN"}, "the_electron's_capture_is": {"inverted": "HSE06, DD-r²SCAN, HISS and r²SCAN"}, "the_hole's_capture_is": {"not inverted": "HSE06, HISS and r²SCAN", "inverted": "DD-r²SCAN"}}, "atoms_in_HSE06": {"orbital_that_takes_the_carrier": "By Löwdin's projections at x = 0.5 and one k-point, which can make like atoms differ, it has 46% on O4 (mostly p), 25% on O3 (mostly p), 6% on O1 (mostly p) and 6% on O6 (mostly p), and 3% on the half of the atoms that is furthest from the defect.", "bonds_and_near_distances_that_change_most_Å_from_+1_to_0": ["O2–Al1 1.696 → 1.872", "Ge2–O4 1.861 → 1.709", "O4–Al1 1.846 → 1.703", "Ge3–O3 1.837 → 1.721", "O3–Al1 1.816 → 1.726", "Ge1–O2 1.734 → 1.823"], "columns": "atom | place at x = 0, in Å from the defect's middle | move to x = 1, in Å | moments at x = 0 and 1, in μB | Bader charges likewise", "nearest_atoms": ["Al1 | 0.00 0.00 0.00 | 0.19 0.01 0.19 | 0.03 0.01 | 2.58 2.58", "O1 | -0.45 1.42 0.78 | -0.09 0.06 -0.13 | 0.07 0.00 | -1.44 -1.46", "O2 | -0.79 -0.76 -1.29 | -0.01 -0.02 0.11 | 0.11 0.76 | -1.40 -0.86", "O3 | 0.02 -1.26 1.31 | -0.10 0.04 0.05 | 0.76 0.12 | -0.89 -1.38", "O4 | 1.73 0.18 -0.61 | -0.01 0.00 0.06 | 0.82 0.03 | -0.83 -1.45", "Ge1 | -2.43 -0.56 -1.83 | -0.07 0.02 0.02 | 0.00 0.02 | 2.59 2.58", "Ge2 | 2.72 -0.64 -1.96 | -0.12 0.10 0.13 | 0.01 0.00 | 2.58 2.60", "Ge3 | 1.05 -2.61 2.01 | -0.12 0.12 -0.07 | 0.02 0.00 | 2.58 2.59", "O5 | 1.98 -2.93 0.59 | -0.01 0.00 0.02 | 0.02 0.00 | -1.27 -1.30", "O6 | 2.46 0.55 -3.18 | 0.04 -0.08 -0.08 | 0.06 0.00 | -1.26 -1.30"]}, "curves_in_HSE06": {"columns": "x | Q in u½Å | the cell's energy in eV above its own minimum, of Al_Ge(+1) | of Al_Ge(0). Brackets mark a point that the curve leaves out, as one charge's electrons are changing their state there or before it, and a dash one that wasn't obtained.", "points": ["-1.16 | -4.36 | 2.611 | 5.422", "-0.88 | -3.29 | 1.412 | 3.716", "-0.60 | -2.24 | 0.615 | 2.427", "-0.39 | -1.48 | 0.251 | 1.712", "0.00 | 0.00 | 0.000 | 0.841", "0.25 | 0.94 | 0.065 | 0.563", "0.50 | 1.88 | 0.192 | 0.316", "0.75 | 2.82 | 0.323 | 0.096", "1.00 | 3.76 | (0.484) | 0.000", "1.32 | 4.94 | (0.793) | 0.203", "1.54 | 5.77 | – | 0.616", "1.79 | 6.72 | – | 1.410", "2.05 | 7.71 | – | 2.608"]}, "host_crystal": {"primitive_cell_Å": ["4.9873 0.0000 0.0000", "-2.4936 4.3191 0.0000", "0.0000 0.0000 5.6746"], "supercell_matrix": [[0, 1, -2], [2, -1, 0], [-3, -2, 0]], "nearest_image_Å": 12.4, "means_over_directions_in_r²SCAN": {"optical_permittivity": 2.95, "static_permittivity": 5.92, "mean_longitudinal_optical_phonon_meV": 88}, "masses_of_one_band_and_valley_in_HSE06": {"electron": {"density_of_states": 0.41, "harmonic_mean": 0.41}, "hole": {"density_of_states": 10.0, "harmonic_mean": 4.3}}}, "notes_on_the_results": {"notes_with_values_in_HSE06_unless_they_name_another_method": ["This Al_Ge(+1) lies 0.08 eV above the lowest that was found at that charge, and so is metastable. The level between the two charges' lowest states is at 0.54 eV from the valence band's edge.", "In HSE06 the carrier moves to other atoms on the way to the conduction band, and the curves follow it. Its first orbital might give a lower barrier.", "In HSE06 a second electron changes its orbital between the two states, so a real capture probably passes through an excited state.", "In DD-r²SCAN and HISS the two states didn't keep one localised orbital and their own minima along the line, so there are no curves.", "In r²SCAN the level lies outside the gap, so one of the two charges would give up its carrier to a band."]}, "run_times": ["HSE06 relaxation and search for lower electronic states in our DFT code, 4 runs (126 atoms): 26 to 65 s each on one H100.", "HSE06 in our DFT code: both charges' relaxations, the points of both curves, and the searches for lower electronic states (126 atoms): 238 s on one H100.", "HSE06 relaxation of the perfect supercell, and band edges in the primitive cell, in our DFT code (126 atoms): 12 s on one H100.", "HSE06 electron–phonon couplings with the band edges in our DFT code (126 atoms): 155 s on one H100.", "DD-r²SCAN in our DFT code: both charges' relaxations, the points of both curves, and the searches for lower electronic states (126 atoms): 413 s on one H100.", "DD-r²SCAN relaxation of the perfect supercell, and band edges in the primitive cell, in our DFT code (126 atoms): 15 s on one H100.", "HISS in our DFT code: both charges' relaxations, the points of both curves, and the searches for lower electronic states (126 atoms): 344 s on one H100.", "HISS relaxation of the perfect supercell, and band edges in the primitive cell, in our DFT code (126 atoms): 29 s on one H100.", "r²SCAN in our DFT code: both charges' relaxations, the points of both curves, and the searches for lower electronic states (126 atoms): 854 s on 32 vCPUs (AMD EPYC 9755).", "r²SCAN relaxation of the perfect supercell, and band edges in the primitive cell, in our DFT code (126 atoms): 13 s on 32 vCPUs (AMD EPYC)."]}